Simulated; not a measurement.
{"conductor": "W (bcc)", "boundary": "Σ9 (221)[1-10] symmetric tilt boundary", "disorientation_deg": 38.9, "guest": "H", "series": ["The resistance that guests add to the Σ9 (221)[1-10] symmetric tilt boundary of W (bcc)", "The resistance that H adds to conductors' grain boundaries"], "method": "Landauer transmission at zero bias between two semi-infinite perfect crystals, from plane-wave PAW DFT in our DFT code, in r²SCAN, PBEsol and LAK (the meta-GGA of Lebeda, Aschebrock and Kümmel), all on one structure. The junction's potential comes from a slab of 282 atoms, with about 15 Å or more of each crystal, k-points that span 38 Å or more, a Gaussian smearing of 0.1 eV and no search for lower electronic states. Each crystal's potential comes from a bulk run of its own. The plane waves fade out smoothly around 510 eV in r²SCAN, 480 eV in PBEsol and 570 eV in LAK. The conductance per area, G, is averaged over the electrons' energies at 300 K, with the atoms at rest, and is summed over 404 inequivalent k-points in r²SCAN, which the program refined. With G₁ and G₂ the perfect crystals' ballistic conductances, the specific resistance is 1/G − (1/G₁ + 1/G₂)/2, a formula that takes the arriving electrons' directions to be randomised. 1 fΩ m² is 10⁻¹⁵ Ω m². Those sizes and methods are of the cell with 1.11 guests per nm². The clean boundary has the same cutoffs, in its own repeat.", "structure_found_by": "The clean boundary is flat, ordered and at 0 K. 2,034 trials on interatomic potentials, ranked by the learned potential PET-MAD, proposed its forms. r²SCAN relaxed the best in a periodic bicrystal, whose boundaries are about 13 Å apart, and this is the lowest that ended soundly, or the simplest that ties with it. It was then set between two perfect crystals at r²SCAN's lattice, which were held at the offset of that bicrystal's grains, and r²SCAN relaxed the 20 Å between them again, in a slab with about 7 Å or more of each. At 1.11 guests per nm², a learned potential proposed the guest's sites, r²SCAN relaxed 14 of them, and the lowest sound one was taken. Every cell was relaxed as a bicrystal with guests at one of its two boundaries, whose grains could part and slide, and then between perfect crystals as the clean one was. The guests are an ordered array, and not a random one. The dilute guest had no moment over 0.1 μB, so no cell has spin.", "tests": "On 15 ordered grain boundaries in 11 conductors, 25 Å of each crystal in the slab changed the resistance by at most 0.5%. Relaxing a region about 10 Å thicker around each of those boundaries changed its resistance by at most 2%. As a second code, SIESTA with TBtrans repeated 200 of our smaller ordered boundaries in PBEsol, on the same structures and by the same formula. Of those, 95 had a guest, and 183 were drawn at random. It gave no result on 2 more. Our DFT code's whole resistance differed from SIESTA's by a median 1.3%, and by at most 20%. In seven null tests, in which the guest was the host's own atom in a shaken supercell, the resistance came within 1.5% of the clean boundary's, and our margin for a real change is twice that. Without the refined run, what the guests add in the main method moved by a median 0.2% of the clean boundary's resistance, and by at most 3%, in 51 cells of 19 cases. A null test at copper's coherent twin was then 3.6% off, so without that run the margin is 7% at a boundary that reflects under a tenth.", "lab_check": "We found no usable measurement of what a known amount of an impurity adds to a boundary's resistance. On elemental metals' clean boundaries this method missed its lab check, as in earlier studies, since real polycrystals resisted up to several times as much.", "the_dilute_site": {"about": "In r²SCAN, PBEsol and RPBE, on r²SCAN's structures, scaled to each method's lattice, at a fixed length and at 0 K. A negative energy favours the boundary over the guest's lowest site in the bulk. In 20 tests, twice the area moved such an energy by about 0.04 eV on average (3 to 6% of the mean size), and by 0.2 eV at most. The lab check above isn't of these energies.", "sort": "an added atom", "distance_from_the_boundary's_plane_A": 0.84, "segregation_energy_eV": {"r²SCAN": -0.96, "PBEsol": -0.99, "RPBE": -0.91}}, "by_coverage": [{"guests_per_nm2": 1.11, "guests'_spacing_along_their_rows_and_between_those_A": [7.1, 12.7], "doubts": ["Some of these results are doubtful; see the notes after them."], "results": {"r²SCAN": {"specific_resistance_fOhm_m2": 1.87, "conductance_per_fOhm_m2": 0.326, "perfect_crystal's_ballistic_conductance_per_fOhm_m2": 0.833, "percent_of_channels_reflected": 60.8, "program's_estimate_of_the_k_sum's_error_in_the_conductance_percent": 0.7}, "PBEsol": {"specific_resistance_fOhm_m2": 1.72, "conductance_per_fOhm_m2": 0.3561, "perfect_crystal's_ballistic_conductance_per_fOhm_m2": 0.917, "percent_of_channels_reflected": 61.1, "program's_estimate_of_the_k_sum's_error_in_the_conductance_percent": 0.8}, "LAK": {"specific_resistance_fOhm_m2": 2.16, "conductance_per_fOhm_m2": 0.2828, "perfect_crystal's_ballistic_conductance_per_fOhm_m2": 0.725, "percent_of_channels_reflected": 61.0, "program's_estimate_of_the_k_sum's_error_in_the_conductance_percent": 0.8}, "PBEsol+SOC": {"no_result": "Its last try ran out of memory. On a GPU, at least one of this record's transmissions in that method had passed its time limit."}}, "clean_boundary's_specific_resistance_fOhm_m2": {"r²SCAN": 1.84, "PBEsol": 1.68, "LAK": 2.17}, "added_resistance_fOhm_m2": {"r²SCAN": 0.03, "PBEsol": 0.04, "LAK": -0.02}, "added_as_percent_of_the_clean": {"r²SCAN": 1, "PBEsol": 2, "LAK": -1}, "agreement": "The change is within our margin of 3% in every method.", "in_r²SCAN": {"guest's_neighbours_within_1.25_times_its_shortest_bonds_A": {"W": [1.97, 2.04, 2.05, 2.14, 2.16]}, "widening_over_the_clean_boundary_A": 0.02, "grains'_slide_from_the_start_A": 0.03, "largest_change_in_a_distance_under_3.5_A_from_the_start_A": 0.02, "guest's_Bader_charge_e": -0.48}, "notes_on_the_results": {"doubts": ["In r²SCAN and PBEsol and LAK this cell or the clean one lacks the second, refined self-consistent run, so their difference is less sure.", "In the transmission's longer slab r²SCAN leaves a force of 0.15 eV/Å on a relaxed atom.", "In PBEsol+SOC the clean boundary gave no result. Its last try ran out of memory. On a GPU, at least one of this record's transmissions in that method had passed its time limit."]}}], "the_boundary": {"about": "In r²SCAN, for the clean boundary in the periodic bicrystal. A bond joins atoms within 3.83 Å. An atom is disturbed if its neighbours lie, as a root mean square, over a tenth of the shortest bond from their places in either grain.", "lattice_constants_A": [3.169, 3.169, 3.169], "energy_J_m2": 2.921, "excess_volume_A3_per_A2": 0.24, "repeat's_area_A2": 90.4, "the_boundary's_plane_is": "no mirror or glide plane", "disturbed_atoms_per_nm2": 36.5, "net_bonds_missing_per_nm2": 7.7, "shortest_distances_A": {"bicrystal": {"W–W": 2.5}, "bulk": {"W–W": 2.74}}}, "structure_at_1.11_guests_per_nm2": {"guest's_place_among_the_atoms_between_counted_from_0": 61, "repeat_in_the_plane_A": [[11.2041, -6.7224, 0.0], [2.2408, 6.7224, 0.0]], "lower_crystal": {"fills_the_heights_below_A": 3.192, "vectors_A": [[-4.4816, 0.0, 0.0], [-2.2408, -6.7224, 0.0], [-2.2408, -1.4939, 0.5282]], "atoms_A": [["W", 7.944, 0.004, 6.625]]}, "atoms_between_A": [["W", 5.702, 2.244, 3.455], ["W", 1.219, 2.247, 3.463], ["W", 7.948, -4.48, 3.462], ["W", 3.458, 0.758, 3.985], ["W", 10.186, -5.966, 3.994], ["W", 7.947, 0.754, 3.986], ["W", 1.219, -0.735, 4.511], ["W", 10.188, -0.739, 4.517], ["W", 5.703, -0.738, 4.507], ["W", 12.424, -2.229, 5.048], ["W", 7.949, -2.234, 5.042], ["W", 5.701, 4.493, 5.034], ["W", 10.186, -3.721, 5.579], ["W", 7.948, 2.995, 5.557], ["W", 3.457, 3.005, 5.566], ["W", 10.19, 1.506, 6.105], ["W", 5.7, 1.504, 6.088], ["W", 1.219, 1.516, 6.111], ["W", 3.456, 0.014, 6.612], ["W", 7.95, 0.003, 6.618], ["W", 12.429, 0.015, 6.635], ["W", 5.707, -1.497, 7.141], ["W", 3.457, 5.244, 7.151], ["W", 10.189, -1.487, 7.167], ["W", 5.701, 3.744, 7.666], ["W", 7.946, -2.993, 7.705], ["W", 12.423, -2.975, 7.712], ["W", 7.944, 2.242, 8.186], ["W", 3.461, 2.258, 8.215], ["W", 10.187, -4.462, 8.231], ["W", 5.698, 0.748, 8.691], ["W", 1.233, 0.79, 8.747], ["W", 10.189, 0.767, 8.732], ["W", 3.471, -0.747, 9.236], ["W", 7.94, -0.779, 9.255], ["W", 12.428, -0.738, 9.288], ["W", 3.453, 4.521, 9.747], ["W", 5.704, -2.25, 9.767], ["W", 10.185, -2.251, 9.81], ["W", 5.697, 3.007, 10.31], ["W", 1.241, 3.023, 10.477], ["W", 7.926, -3.743, 10.475], ["W", 7.903, 1.49, 10.726], ["W", 10.202, -5.2, 10.821], ["W", 3.523, 1.522, 10.831], ["W", 5.69, -0.07, 11.273], ["W", 10.128, -0.064, 11.327], ["W", 1.329, -0.01, 11.344], ["W", 3.465, -1.421, 11.935], ["W", 7.891, -1.383, 11.983], ["W", 12.419, -1.221, 12.056], ["W", 3.507, 3.87, 12.287], ["W", 5.545, -2.973, 12.428], ["W", 10.149, -2.971, 12.483], ["W", 5.886, 1.811, 12.953], ["W", 8.641, 1.355, 13.25], ["W", 8.948, -5.32, 13.267], ["W", 11.513, -5.353, 13.284], ["W", 3.063, 1.728, 13.522], ["W", 7.732, -2.993, 14.058], ["W", 12.374, -2.955, 14.076], ["H", 4.619, 0.53, 14.118], ["W", 5.422, 3.874, 14.28], ["W", 9.983, -1.219, 14.439], ["W", 5.465, -1.4, 14.579], ["W", 3.236, 5.355, 14.58], ["W", 7.643, -0.04, 15.169], ["W", 12.248, -0.045, 15.215], ["W", 3.179, -0.066, 15.321], ["W", 5.428, 1.522, 15.707], ["W", 9.94, 1.515, 15.72], ["W", 1.02, 1.522, 15.8], ["W", 9.962, -3.712, 16.02], ["W", 7.696, 3.002, 16.087], ["W", 3.231, 3.013, 16.22], ["W", 7.722, -2.233, 16.714], ["W", 12.179, -2.232, 16.745], ["W", 5.465, 4.498, 16.827], ["W", 9.941, -0.751, 17.238], ["W", 5.47, -0.755, 17.284], ["W", 3.212, 5.975, 17.316], ["W", 7.702, 0.772, 17.782], ["W", 9.941, -5.936, 17.808], ["W", 3.231, 0.765, 17.857], ["W", 7.707, -4.458, 18.304], ["W", 5.473, 2.242, 18.326], ["W", 0.976, 2.267, 18.344], ["W", 9.944, -2.974, 18.818], ["W", 5.474, -2.982, 18.831], ["W", 3.219, 3.746, 18.873], ["W", 7.71, -1.482, 19.362], ["W", 12.175, -1.477, 19.383], ["W", 3.228, -1.49, 19.408], ["W", 9.943, 0.018, 19.896], ["W", 5.474, 0.011, 19.921], ["W", 0.976, 0.019, 19.93], ["W", 7.711, 1.51, 20.426], ["W", 9.94, -5.203, 20.43], ["W", 3.224, 1.512, 20.453], ["W", 7.706, -3.716, 20.957], ["W", 12.179, -3.713, 20.976], ["W", 5.469, 3.001, 20.979], ["W", 9.941, -2.224, 21.488], ["W", 3.22, 4.497, 21.504], ["W", 5.471, -2.229, 21.495], ["W", 12.18, -0.731, 22.025], ["W", 3.224, -0.732, 22.035], ["W", 7.709, -0.733, 22.018], ["W", 0.978, 0.762, 22.554], ["W", 5.469, 0.759, 22.551], ["W", 9.945, 0.762, 22.543], ["W", 3.223, 2.25, 23.083], ["W", 7.709, 2.247, 23.075], ["W", 9.941, -4.471, 23.075]], "upper_crystal": {"fills_the_heights_above_A": 23.345, "vectors_A": [[4.4816, 0.0, 0.0], [2.2408, 6.7224, 0.0], [2.2408, 1.4939, 0.5282]], "atoms_A": [["W", 5.463, 0.01, 19.912]]}}, "run_times": ["r²SCAN relaxation between two leads, in our DFT code (191 atoms): 28 s on one H200.", "r²SCAN relaxation of a bicrystal and its third vector, in our DFT code, 2 runs (148 to 149 atoms): 153 to 275 s each on 32 vCPUs (AMD EPYC, Intel Xeon).", "r²SCAN relaxation between two leads, in our DFT code (192 atoms): 32 s on one H100.", "r²SCAN transmission in our DFT code (282 atoms): 22,200 s on 32 vCPUs (AMD EPYC).", "PBEsol transmission in our DFT code (282 atoms): 17,179 s on 32 vCPUs (AMD EPYC).", "LAK transmission in our DFT code, 2 runs (281 to 282 atoms): 575 to 589 s each on one H100.", "transmission in our DFT code, with no result as it passed its time limit, 6 runs: 7,204 s each on one H100.", "PBEsol+SOC transmission in our DFT code, in which at least one calculation stopped for want of memory, 6 runs: 201 to 315 s each on 32 vCPUs (AMD EPYC, AMD EPYC 9755).", "r²SCAN transmission in our DFT code (281 atoms): 637 s on one H100.", "transmission in our DFT code, with no result as it passed its time limit: 36,004 s on 32 vCPUs (Intel Xeon).", "PBEsol transmission in our DFT code (281 atoms): 585 s on one H100.", "LAK transmission in our DFT code, in which at least one calculation stopped for want of memory (281 atoms): 864 s on 32 vCPUs (AMD EPYC)."]}